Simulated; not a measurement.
{"formula": "AcBeH5", "space_group": "R-3c", "property": "refractive index and optical absorption", "method": {"name": "r²SCAN by independent particles, moved to HSE06's gap, without excitons, local fields, phonons or spin–orbit coupling", "program": "dft", "known_error": "In our tests on 54 crystals with direct gaps over 1.2 eV, it missed the refractive index measured below the gap by 3% on average, while Abbe numbers were about a quarter too high, and absorption near the edge was often only half the measured."}, "notes": ["The onsets share the error of HSE06's gap. In our tests on 150 semiconductors to which it gave 1 to 4 eV, HSE06 missed the measured gap by 0.3 eV on average, and was up to about 1 eV too narrow in ionic ones.", "Coordinates of k are in the reciprocal axes of the conventional cell.", "The remaining notes are on the crystal's structure and ground state.", "The gap in r²SCAN is typically 20 to 30% too narrow, by our tests."], "values": {"refractive_index_at_long_wavelengths": 2.27, "electronic_permittivity": 5.15, "refractive_index_at_589_nm": 2.38, "refractive_index_at_589_nm_by_polarisation": {"across c": 2.33, "along c": 2.47}, "birefringence_at_long_wavelengths": 0.118, "birefringence_at_589_nm": 0.144, "abbe_number": 16, "onset_of_direct_absorption_at_1_per_μm_eV": 3.72, "onset_above_band_gap_eV": 0.66, "onset_of_direct_absorption_at_10_per_μm_eV": 4.15, "direct_absorption_at_589_nm_per_μm": 0, "efficiency_of_an_ideal_solar_cell_0.5_μm_thick_by_direct_absorption_percent": 0.4}, "structure": {"cell": {"a": 4.435, "c": 24.276}, "sites": [["Ac", "6b", 0, 0, 0], ["Be", "6a", 0, 0, 0.25], ["H", "12c", 0, 0, 0.1801], ["H", "18e", 0.3238, 0, 0.25]], "relaxed_in": "r²SCAN", "starting_structure": "a guess, made by putting other elements into another crystal's structure, and relaxing or resizing it with learned potentials"}, "ground_state": {"method": "r²SCAN", "program": "dft", "energy_above_hull_meV_per_atom": 0, "magnetic_order": "none"}, "notes_on_the_results": {"notes": ["Every transition is moved up by 0.43 eV, which makes the least direct gap 3.72 eV, as in HSE06. The band gap in HSE06 is 3.05 eV, and without phonons nothing is absorbed between the two.", "The transition across r²SCAN's least direct gap, at a point near k = (0.14, 0.01, 0.22), is weak: its Kane energy 2|p|²/m is 0.78 eV, as a mean over polarisations (1.2 across c and 0.00 along c). The first transition at that point whose mean Kane energy is 1 eV or more lies 1.05 eV higher.", "Some polarisation reaches 1 per μm at 3.72 eV, and at 4.08 eV all of them do, a spread of 0.37 eV. By axis, it is first reached at 3.72 eV across c and 4.08 eV along c.", "Up to 11 eV, the mean ε₂, smoothed by 0.1 eV, has peaks of 9.0 at 5.0 eV and 6.7 at 7.4 eV.", "Sunlight (AM1.5G) offers 1.6 mA/cm² above the band gap of 3.05 eV, of which a film 500 nm thick on a mirror, with no reflection at its front, absorbs 0.2 by direct transitions. With only the radiative loss of a perfect absorber with that gap, a film's efficiency would be 0.4%. With so indirect a gap a real film also absorbs with a phonon's help, as silicon does, and could be far more efficient."]}, "run_times": {"this_property": ["HSE06 single point with band energies (14 atoms, 64 k-points, bands at 2 k-points): 15 s on 16 vCPUs (AMD EPYC).", "r²SCAN single point with independent-particle optics, 2 runs (14 atoms, 196 k-points): 9 s (1 k-point for the optics, 45 empty bands) and 4.2 min (59 empty bands, k·p interpolation between the k-points) on 4 vCPUs (AMD EPYC).", "Together these used 21 vCPU-minutes."]}}